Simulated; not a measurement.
{"reaction": "Ga(Me-amd)3 → Ga(Me-amd)2 + Me-amd", "what": "Loss of Me-amd from tris(N,N'-dimethylacetamidinato)gallium as a radical, in the gas", "ligands": {"Me-amd": "N,N'-dimethylacetamidinato"}, "about": "Each species is calculated as one uncharged molecule in vacuum, in its lowest form found, whatever its form in a real solid, liquid or vapour. Molecules are chosen to fill series, and some have never been made.", "series": ["Loss of Me-amd from M(Me-amd)3 as a radical, in the gas", "Loss of X from GaX3 as a radical, in the gas", "Loss of Me-amd from Ga(Me-amd)Z2 as a radical, in the gas"], "method": {"program": "The DFT code, in Gaussian basis sets, with all electrons and scalar relativity (X2C).", "structures": "Shapes, conformers and spins were searched with the learned potential OrbMol-v2. The lowest few of each spin were then relaxed in PBE0-D3(BJ), which also gave the harmonic vibrations. That used x2c-TZVPPall on C and H, and the energies' basis on other atoms.", "energies": "Single points on those structures, each with a search for lower electronic states, in x2c-TZVPPall (quadruple zeta from K on) with added diffuse functions, and with no counterpoise correction. Open shells are unrestricted, and so is a singlet where that lowers it. Each species has the spin that is lowest in ωB97M-V, which is the main method. ωB97M(2) is a double hybrid.", "thermal_terms": "An ideal gas at 1 bar, of rigid rotors with PBE0-D3(BJ)'s unscaled harmonic vibrations. The entropy of modes under about 100 cm⁻¹ is damped by Grimme's formula. Only one conformer counts, so entropies and free energies of floppy molecules are rough. All the methods share these terms, and the spin–orbit shift.", "charges_and_bond_orders": "Intrinsic charges and spin populations come from the DFT code's own form of intrinsic atomic orbitals, and bond orders are Wiberg–Mayer indices in similar orbitals.", "spin_orbit_coupling": "Only degenerate radicals' first-order lowering is counted, from their PBE0 orbitals, or for a free atom from the DFT code's built-in PBE atom."}, "check_against_measurements": "This reaction counts as unchecked, as the check had too few cases like it. On 36 measured main-group bond enthalpies (nearly all to H, halogens or alkyls, and none of them to Ga or In), ωB97M-V is off by a mean of 10 kJ/mol (3.1%), and passes the marks that were set beforehand.", "check_of_the_search": "Of 139 random reactions that were searched again, with 2.5 times the effort and other random starts, 0 of 263 species and 2 of 32 saddles came out over 4 kJ/mol lower. The largest fall in a barrier was 41 kJ/mol (13%). The reaction enthalpies moved by a mean of 0.1 kJ/mol (0.04%). That leaves out 1 whose repeat hadn't ended.", "products_less_reactants": {"enthalpy_at_298_K_kJ_per_mol": {"ωB97M-V": 357.1, "PBE0-D3(BJ)": 342.7, "r²SCAN-D4": 332.9, "ωB97M(2)": 364.2}, "agreement": "The 4 values agree on its sign. They span 31 kJ/mol, or 9% of ωB97M-V's.", "its_parts_kJ_per_mol": {"ωB97M-V electronic energy": 368.0, "spin–orbit shift": 0.0, "PBE0-D3(BJ) zero-point energy": -9.4, "heating to 298 K": -1.5}, "PBE0-D3(BJ)_entropy_at_298_K_J_per_mol_K": 207, "ωB97M-V_Gibbs_energy_at_1_bar_kJ_per_mol": {"298 K": 295, "500 K": 250, "700 K": 205}, "D3(BJ)_dispersion's_part_of_PBE0's_value_kJ_per_mol": 27.2}, "the_broken_bond_in_PBE0-D3(BJ)": {"ligand": "Me-amd", "binds": "by 2 of its 2 possible donor atoms", "distances_Å": {"Ga–N": [2.058, 2.061]}, "sum_of_those_bonds'_orders": 0.91, "ligand's_intrinsic_charge_e": -0.31, "ligand's_Bader_charge_e": -0.62, "electronic_energy_to_part_the_unrelaxed_fragments_kJ_per_mol": 393, "their_relaxation_afterwards_kJ_per_mol": {"the rest": -8, "the ligand": -32}}, "ceilings_on_the_rate": {"method": "A rough ceiling, as no path was searched: the equilibrium constant, times the rate at which the two products would rejoin if every collision of hard spheres 5 Å across did so, and at most kT/h. A barrier to rejoining, a change of spin or the need to line up makes the real rate lower, perhaps by powers of ten. It's the forward rate alone, in the high-pressure limit, so a small molecule at a reactor's pressure can be far slower, and a surface far faster. The rates aren't checked against measurements, and an error of 10 kJ/mol changes one 8-fold at 300 °C. The methods share their entropies, whose error can be tenfold too, and isn't in the spread.", "200 °C": {"log10_of_the_rate_per_s": {"ωB97M-V": -18.6, "PBE0-D3(BJ)": -17.0, "r²SCAN-D4": -15.9, "ωB97M(2)": -19.4}, "spread_across_methods_in_powers_of_ten": 3.5, "in_ωB97M-V": {"set_by": "the products' parting", "ΔH_kJ_per_mol": 355, "log10_of_the_prefactor_of_exp(−ΔH/RT)_per_s": 20.6}}, "300 °C": {"log10_of_the_rate_per_s": {"ωB97M-V": -11.6, "PBE0-D3(BJ)": -10.3, "r²SCAN-D4": -9.4, "ωB97M(2)": -12.3}, "spread_across_methods_in_powers_of_ten": 2.9, "in_ωB97M-V": {"set_by": "the products' parting", "ΔH_kJ_per_mol": 354, "log10_of_the_prefactor_of_exp(−ΔH/RT)_per_s": 20.6}}, "400 °C": {"log10_of_the_rate_per_s": {"ωB97M-V": -6.8, "PBE0-D3(BJ)": -5.6, "r²SCAN-D4": -4.9, "ωB97M(2)": -7.3}, "spread_across_methods_in_powers_of_ten": 2.4, "in_ωB97M-V": {"set_by": "the products' parting", "ΔH_kJ_per_mol": 353, "log10_of_the_prefactor_of_exp(−ΔH/RT)_per_s": 20.6}}}, "species": [{"species": "Ga(Me-amd)3", "name": "tris(N,N'-dimethylacetamidinato)gallium", "formula": "C12H27GaN6", "spin": "singlet", "starts_relaxed": {"by the learned potential": 32, "by DFT, until clearly higher": 1}, "in_PBE0-D3(BJ)": {"bonds_to_the_centre": [{"ligand": "Me-amd", "count": 3, "binds": "by 2 of its 2 possible donor atoms", "distances_Å": {"Ga–N": [2.058, 2.061]}, "sum_of_those_bonds'_orders": 0.91, "ligand's_intrinsic_charge_e": -0.31}], "angles_degrees": {"N–Ga–N": [64, 100, 101, 155, 156]}, "centre's_charge_e": {"intrinsic": 0.94, "Bader": 1.86}, "dipole_moment_D": 0.02, "highest_filled_level_eV": -5.26, "orbital_gap_eV": 4.97, "zero_point_energy_kJ_per_mol": 1028.9, "entropy_at_298_K_J_per_mol_K": 746, "strongest_harmonic_infrared_bands_[cm⁻¹,km/mol]": [[1281, 264], [1586, 181], [1612, 344], [1635, 1000], [2977, 754]], "atoms_Å": "Ga 0.000 0.000 0.000; C 1.979 -1.921 -1.834; N 0.966 -1.594 -0.879; C 0.147 -2.462 -0.321; C 0.220 -3.945 -0.489; N -0.762 -1.864 0.424; C -1.700 -2.560 1.247; H 1.586 -2.421 -2.729; H 2.772 -2.557 -1.419; H 2.450 -0.995 -2.166; H 0.335 -4.425 0.486; H 1.049 -4.243 -1.126; H -0.710 -4.320 -0.922; H -1.223 -3.164 2.031; H -2.358 -3.229 0.675; H -2.336 -1.829 1.747; C 2.498 -0.092 2.171; N 1.233 0.292 1.623; C 0.307 0.971 2.268; C 0.468 1.568 3.628; N -0.802 1.073 1.562; C -1.929 1.855 1.959; H 3.022 -0.701 1.433; H 2.409 -0.697 3.083; H 3.145 0.765 2.402; H 1.453 1.372 4.046; H 0.315 2.649 3.580; H -0.289 1.168 4.307; H -2.369 1.521 2.910; H -2.703 1.766 1.196; H -1.699 2.924 2.064; C -2.508 0.203 -2.151; N -1.282 0.565 -1.509; C -0.447 1.486 -1.943; C -0.695 2.397 -3.101; N 0.657 1.519 -1.223; C 1.684 2.500 -1.385; H -2.950 -0.631 -1.604; H -3.247 1.015 -2.155; H -2.373 -0.128 -3.189; H 0.080 2.263 -3.858; H -0.646 3.437 -2.773; H -1.666 2.219 -3.558; H 2.126 2.495 -2.391; H 1.338 3.524 -1.186; H 2.486 2.288 -0.677"}}, {"species": "Ga(Me-amd)2", "name": "bis(N,N'-dimethylacetamidinato)gallium", "formula": "C8H18GaN4", "spin": "doublet", "⟨S²⟩_in_ωB97M-V": 0.752, "starts_relaxed": {"by the learned potential": 32, "by DFT, until clearly higher": 2}, "in_PBE0-D3(BJ)": {"bonds_to_the_centre": [{"ligand": "Me-amd", "count": 2, "binds": "by 2 of its 2 possible donor atoms", "distances_Å": {"Ga–N": [1.99, 2.149]}, "sum_of_those_bonds'_orders": 1.01, "ligand's_intrinsic_charge_e": -0.28}], "angles_degrees": {"N–Ga–N": [64, 100, 112, 152]}, "centre's_charge_e": {"intrinsic": 0.56, "Bader": 1.19}, "centre's_intrinsic_spin_population": 0.79, "dipole_moment_D": 2.41, "highest_filled_level_eV": -4.19, "orbital_gap_eV": 2.97, "zero_point_energy_kJ_per_mol": 685.4, "entropy_at_298_K_J_per_mol_K": 591, "strongest_harmonic_infrared_bands_[cm⁻¹,km/mol]": [[1275, 150], [1435, 192], [1603, 188], [1621, 512], [2985, 385]], "atoms_Å": "Ga 0.000 0.000 0.000; C -2.196 -1.639 -1.678; N -1.502 -0.476 -1.216; C -1.770 0.772 -1.575; C -2.798 1.154 -2.589; N -1.012 1.642 -0.948; C -1.033 3.044 -1.235; H -3.269 -1.610 -1.455; H -2.080 -1.809 -2.756; H -1.786 -2.510 -1.166; H -3.482 1.896 -2.174; H -2.311 1.615 -3.452; H -3.372 0.296 -2.931; H -0.294 3.546 -0.610; H -0.781 3.275 -2.279; H -2.006 3.505 -1.022; C 0.416 -3.124 1.395; N 0.025 -1.753 1.258; C -0.394 -1.004 2.249; C -0.609 -1.463 3.654; N -0.610 0.251 1.873; C -1.113 1.277 2.734; H 1.199 -3.279 2.148; H -0.425 -3.782 1.646; H 0.820 -3.470 0.442; H 0.028 -0.896 4.336; H -0.395 -2.523 3.772; H -1.643 -1.278 3.954; H -2.096 1.031 3.156; H -0.440 1.503 3.571; H -1.231 2.191 2.153"}}, {"species": "Me-amd", "name": "the neutral radical of the N,N'-dimethylacetamidinato ligand", "formula": "C4H9N2", "smiles": "C[N]C(C)=NC", "spin": "doublet", "⟨S²⟩_in_ωB97M-V": 0.786}], "run_times": ["search over shapes, conformers and spins, with the learned potential OrbMol-v2, 3 runs (15 to 46 atoms): 58 to 502 s each on 4 vCPUs (AMD EPYC).", "PBE0-D3(BJ) relaxations and vibrations, in the DFT code, 2 runs (31 to 46 atoms): 430 to 868 s each on 16 vCPUs (AMD EPYC).", "single points in four functionals, with PBE0's charges and bond orders, in the DFT code, 2 runs (31 to 46 atoms): 139 to 461 s each on 16 vCPUs (AMD EPYC).", "PBE0-D3(BJ) relaxations and vibrations, in the DFT code (15 atoms): 69 s on 4 vCPUs (AMD EPYC).", "single points in four functionals, with PBE0's charges and bond orders, in the DFT code (15 atoms): 68 s on 4 vCPUs (AMD EPYC).", "PBE0-D3(BJ) single points of the two unrelaxed fragments, in the DFT code (31 atoms): 15 s on 16 vCPUs (AMD EPYC)."]}